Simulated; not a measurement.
{"material": "amorphous SiO₂/largely crystalline HfO₂ with an oxide layer of 75% Al and 25% Ag", "family": "dipole layers between amorphous silica and largely crystalline hafnia", "design": {"dopant": "Al", "codopant": "Ag", "share": 25}, "added_cations_1e14_per_cm2": {"Ag": 1.81, "Al": 5.44}, "method": "Learned potentials made this structure. NEP89 quenched the two films, and PET-MAD relaxed them, and then, with every mass set to 25 u, melted the middle of the stack at 5000 K, held it at 3200 K for 4.5 ps, cooled it to 1400 K in 9 ps and then to 100 K, and relaxed it. r²SCAN at 500 eV (PAW, Γ point, dipole correction) then relaxed it for up to 12 steps, towards 0.12 eV/Å. Atoms tagged 0 stayed where the potentials put them, and those tagged 2 moved as one body. The undoped stacks' and crystalline oxides' values were calculated beforehand in the DFT code, with the same PAW files. A threshold shift is the vacuum step of a blank, which is the same stack with a layer of HfO₂, less this stack's.", "check_against_measurements": "This method missed its check: for six elements, differences between mean shifts were 0.32 V off, where 0.25 was allowed and predicting no change gives 0.44. That supports a large change's direction, and not its size. The other quantities are unchecked. No measured shift was compared for Ag. Measured with Al alone, in other stacks: +40 mV for each 10¹⁴/cm² (Suarez-Segovia et al., IEEE Electron Device Letters), and +0.12 V for 0.56 nm of its oxide (Zheng et al., IEEE Transactions on Electron Devices, 2022).", "limits": "There is no silicon channel, gate metal or fixed charge, and the layer was put at the interface by hand. The potentials have no explicit long-range electrostatics. PET-MAD's energies favour large dipoles more than r²SCAN's do, so it probably exaggerates differences between layers. The slab's free faces can set its gap. The melt's height is fixed by an assumed volume for each oxide, which the added thickness mostly repeats.", "note": "This is one small glass. Its step scatters from glass to glass by 0.6 to 1.2 V, depending on the layer, so only the mean of many is a prediction. A state's shares are as the DFT code divides it among the atoms, and another division would give other shares.", "zero_of_the_shifts": "The blank only adds HfO₂ to HfO₂, which should shift nothing, yet its vacuum step lies 0.26 ± 0.05 V from that of the stack with no layer, for an unknown cause. So the zero of these shifts is unsure by about that much, and those from the blank were mostly more negative than the measured ones.", "threshold_shift_of_all_cells_V": {"mean": -0.353, "standard_error": 0.078, "cells": 125, "mean_from_the_stack_with_no_layer": -0.095}, "r2SCAN": {"vacuum_step_hafnia_less_silica_eV": -1.74, "slab_gap_eV": 3.845, "highest_filled_state_shares": {"O": 0.68, "Si": 0.01, "Hf": 0.02, "Al": 0.0, "Ag": 0.29}, "lowest_empty_state_shares": {"O": 0.45, "Si": 0.03, "Hf": 0.13, "Al": 0.04, "Ag": 0.35}, "threshold_shift_V": -0.037, "largest_force_left_eV_per_angstrom": 0.076, "dopants": {"Ag": {"effective_coordination_number": 5.06, "oxygen_bond_angstrom": 2.547, "share_of_its_oxygens_on_Si": 0.58, "share_of_its_oxygens_on_Hf": 0.5}, "Al": {"effective_coordination_number": 4.16, "oxygen_bond_angstrom": 1.799, "share_of_its_oxygens_on_Si": 0.33, "share_of_its_oxygens_on_Hf": 0.76}}, "Si_O_Si_bridges": 41, "oxygens_on_one_Si": 14, "O_O_bonds": 0}, "structure_from_the_learned_potentials": {"cell_angstrom": [10.5, 10.5, 29.0], "elements": "O O Si O Si Si Si O O O O Si O O O O O O O Si O Si O Si O Si Si O O Si O Si O O O O O Si O O Si O Si Si O O Si O O O O Si Si O O O Si O Si O O O O O O O O Si O Si Si O O O O O Hf O O Hf Hf Hf O O Hf O O O O O Hf O O Hf Hf Hf Hf O O O O O Hf O Hf O O O Hf O O O O O O O Hf Hf Hf Hf Hf O Hf Hf O O O O O O Hf O O Hf O O O Hf O O Hf O O O O Al Ag O Al O O O Ag Al Al O O Al O O Al O", "tags": "101011100100100101101010100100100100001110111010000001001110011101100010112121111111211222211212121111211221211222221111112121111111211112211111111111111111111111", "positions_angstrom": [[3.381, 1.283, 10.054], [4.858, 1.587, 7.695], [4.786, 6.597, 9.57], [4.294, 5.002, 6.774], [2.609, 4.914, 11.182], [3.047, 1.75, 11.589], [3.806, 5.497, 13.751], [9.667, 4.363, 6.178], [8.791, 8.791, 8.321], [2.85, 3.352, 11.483], [9.619, 6.216, 7.841], [8.195, 3.984, 6.799], [7.748, 4.657, 13.758], [8.882, 0.385, 5.227], [7.023, 5.058, 6.443], [3.788, 5.524, 10.254], [2.601, 3.229, 5.962], [4.267, 1.221, 12.478], [7.971, 2.475, 10.801], [2.325, 1.642, 6.063], [2.616, 5.644, 12.639], [7.65, 1.052, 6.073], [1.711, 1.091, 12.271], [9.894, 7.629, 8.578], [7.424, 7.313, 12.571], [5.708, 5.776, 7.03], [1.197, 8.036, 6.302], [1.155, 5.274, 10.569], [0.794, 8.129, 7.899], [0.125, 5.529, 6.748], [5.258, 8.825, 12.847], [8.999, 10.402, 8.327], [2.305, 1.253, 7.666], [3.424, 6.637, 14.846], [0.942, 1.291, 5.32], [7.701, 0.554, 7.625], [5.988, 5.991, 8.618], [3.509, 1.893, 8.573], [9.687, 0.802, 12.305], [10.085, 6.283, 12.541], [7.127, 4.066, 15.106], [0.524, 9.231, 5.449], [5.809, 7.391, 12.333], [0.507, 0.88, 13.352], [8.979, 7.136, 14.801], [8.339, 3.732, 8.396], [4.432, 7.626, 15.647], [3.242, 3.494, 8.582], [4.696, 9.592, 7.139], [5.389, 7.23, 6.369], [7.774, 2.646, 6.02], [4.857, 0.524, 6.437], [4.173, 8.086, 7.046], [9.011, 5.02, 10.57], [3.883, 7.493, 8.54], [3.593, 0.827, 5.454], [8.847, 3.572, 9.912], [0.69, 10.064, 14.319], [10.26, 5.984, 10.979], [1.544, 5.079, 7.408], [6.196, 0.616, 5.539], [10.225, 2.64, 10.142], [5.141, 6.039, 12.974], [10.086, 7.377, 10.156], [0.556, 6.672, 5.681], [9.135, 0.227, 9.892], [5.518, 7.411, 10.733], [10.387, 0.167, 5.807], [2.803, 8.039, 6.186], [2.924, 4.26, 7.177], [9.301, 1.483, 10.884], [10.269, 0.291, 7.417], [5.274, 2.876, 20.13], [8.585, 1.012, 21.023], [6.174, 4.668, 21.95], [1.869, 2.755, 16.533], [1.899, 6.414, 22.926], [5.081, 6.441, 20.352], [10.249, 6.499, 19.317], [1.672, 6.484, 18.791], [6.347, 6.239, 17.579], [9.306, 1.023, 19.028], [8.238, 2.764, 19.417], [8.575, 8.219, 20.951], [9.584, 1.166, 22.704], [0.019, 3.891, 18.073], [3.19, 1.3, 19.191], [6.172, 1.168, 21.957], [8.37, 2.916, 23.051], [3.229, 8.166, 22.888], [7.062, 6.42, 21.331], [3.799, 9.087, 15.207], [5.189, 9.871, 20.198], [1.9, 9.912, 22.93], [4.037, 8.125, 20.993], [7.063, 2.917, 21.332], [2.151, 2.928, 18.44], [8.368, 6.41, 23.047], [7.551, 6.531, 19.391], [3.827, 4.068, 14.435], [6.043, 2.803, 15.221], [4.23, 3.162, 17.414], [9.586, 4.666, 22.691], [3.856, 1.15, 15.286], [7.501, 1.234, 15.688], [3.225, 1.164, 22.877], [0.148, 2.908, 21.988], [10.387, 9.588, 19.15], [7.063, 9.918, 21.335], [8.558, 4.725, 20.95], [2.708, 6.4, 21.099], [8.368, 9.912, 23.057], [0.147, 6.414, 21.991], [0.146, 9.912, 22.0], [6.172, 8.168, 21.958], [0.86, 4.661, 23.764], [4.023, 4.726, 21.005], [4.091, 1.195, 21.031], [5.891, 10.027, 18.076], [8.835, 4.718, 18.885], [5.018, 0.045, 13.829], [9.379, 0.99, 16.953], [9.585, 8.166, 22.7], [8.957, 8.08, 18.839], [3.227, 4.668, 22.876], [6.304, 10.102, 16.062], [1.469, 10.22, 16.881], [2.591, 8.195, 19.314], [6.669, 4.423, 18.422], [2.74, 4.75, 19.165], [7.745, 8.508, 15.666], [2.743, 9.999, 21.049], [0.859, 1.166, 23.773], [0.001, 3.286, 15.948], [8.646, 6.101, 17.272], [0.036, 5.056, 15.296], [6.383, 5.209, 15.935], [1.898, 2.913, 22.924], [0.858, 8.16, 23.772], [0.748, 1.487, 19.168], [1.898, 10.141, 18.942], [6.447, 1.447, 17.737], [9.586, 8.558, 16.813], [2.877, 2.936, 21.13], [1.136, 6.795, 16.979], [3.111, 10.349, 16.218], [1.159, 7.554, 13.894], [4.533, 7.113, 17.202], [10.054, 6.519, 16.18], [8.717, 10.144, 15.025], [6.814, 0.773, 13.811], [7.065, 8.251, 17.627], [8.074, 9.522, 12.652], [5.705, 2.953, 18.336], [8.53, 6.169, 13.379], [7.697, 9.995, 19.261], [5.995, 7.632, 15.185], [10.32, 10.099, 16.019], [0.185, 2.109, 14.333], [8.342, 3.206, 15.88], [4.206, 2.876, 15.642], [3.921, 9.972, 17.739]]}, "structure_after_r2SCAN": {"cell_angstrom": [10.5, 10.5, 29.0], "elements": "O O Si O Si Si Si O O O O Si O O O O O O O Si O Si O Si O Si Si O O Si O Si O O O O O Si O O Si O Si Si O O Si O O O O Si Si O O O Si O Si O O O O O O O O Si O Si Si O O O O O Hf O O Hf Hf Hf O O Hf O O O O O Hf O O Hf Hf Hf Hf O O O O O Hf O Hf O O O Hf O O O O O O O Hf Hf Hf Hf Hf O Hf Hf O O O O O O Hf O O Hf O O O Hf O O Hf O O O O Al Ag O Al O O O Ag Al Al O O Al O O Al O", "tags": "101011100100100101101010100100100100001110111010000001001110011101100010112121111111211222211212121111211221211222221111112121111111211112211111111111111111111111", "positions_angstrom": [[3.429, 1.371, 10.086], [4.858, 1.587, 7.695], [4.87, 6.703, 9.577], [4.294, 5.002, 6.774], [2.747, 5.1, 11.259], [3.215, 1.953, 11.596], [4.034, 5.892, 13.745], [9.667, 4.363, 6.178], [8.791, 8.791, 8.321], [2.987, 3.546, 11.549], [9.619, 6.216, 7.841], [8.195, 3.984, 6.799], [7.926, 5.114, 13.784], [8.882, 0.385, 5.227], [7.023, 5.058, 6.443], [3.94, 5.63, 10.324], [2.601, 3.229, 5.962], [4.5, 1.508, 12.436], [8.12, 2.556, 10.827], [2.325, 1.642, 6.063], [2.796, 5.928, 12.67], [7.65, 1.052, 6.073], [1.921, 1.305, 12.321], [9.894, 7.629, 8.578], [7.613, 7.674, 12.464], [5.708, 5.776, 7.03], [1.197, 8.036, 6.302], [1.297, 5.414, 10.629], [0.794, 8.129, 7.899], [0.125, 5.529, 6.748], [5.476, 9.181, 12.76], [8.999, 10.402, 8.327], [2.305, 1.253, 7.666], [3.702, 7.074, 14.813], [0.942, 1.291, 5.32], [7.701, 0.554, 7.625], [5.988, 5.991, 8.618], [3.509, 1.893, 8.573], [9.918, 1.008, 12.272], [10.228, 6.468, 12.53], [7.358, 4.541, 15.152], [0.524, 9.231, 5.449], [5.992, 7.738, 12.235], [0.691, 1.187, 13.361], [9.235, 7.612, 14.756], [8.339, 3.732, 8.396], [4.712, 8.056, 15.624], [3.242, 3.494, 8.582], [4.696, 9.592, 7.139], [5.389, 7.23, 6.369], [7.774, 2.646, 6.02], [4.857, 0.524, 6.437], [4.173, 8.086, 7.046], [9.168, 5.064, 10.556], [3.883, 7.493, 8.54], [3.593, 0.827, 5.454], [8.948, 3.634, 9.88], [0.926, 10.413, 14.358], [10.368, 6.075, 10.99], [1.544, 5.079, 7.408], [6.196, 0.616, 5.539], [10.332, 2.693, 10.004], [5.349, 6.415, 12.945], [10.137, 7.438, 10.147], [0.556, 6.672, 5.681], [9.187, 0.274, 9.89], [5.625, 7.638, 10.647], [10.387, 0.167, 5.807], [2.803, 8.039, 6.186], [2.924, 4.26, 7.177], [9.445, 1.564, 10.824], [10.269, 0.291, 7.417], [5.61, 3.44, 20.12], [8.959, 1.569, 21.001], [6.536, 5.255, 21.928], [2.17, 3.232, 16.488], [2.261, 7.001, 22.905], [5.439, 7.027, 20.292], [10.596, 7.04, 19.264], [2.014, 7.046, 18.709], [6.632, 6.759, 17.621], [9.641, 1.573, 19.0], [8.568, 3.316, 19.426], [8.932, 8.787, 20.936], [9.946, 1.753, 22.683], [0.304, 4.378, 18.015], [3.518, 1.868, 19.18], [6.534, 1.754, 21.935], [8.732, 3.502, 23.029], [3.591, 8.753, 22.866], [7.424, 7.007, 21.31], [4.083, 9.523, 15.21], [5.535, 10.46, 20.191], [2.261, 10.498, 22.908], [4.38, 8.704, 20.971], [7.425, 3.504, 21.31], [2.465, 3.473, 18.394], [8.73, 6.997, 23.025], [7.909, 7.082, 19.383], [4.079, 4.485, 14.455], [6.304, 3.262, 15.228], [4.532, 3.667, 17.407], [9.948, 5.253, 22.67], [4.154, 1.578, 15.27], [7.776, 1.716, 15.634], [3.587, 1.751, 22.856], [0.51, 3.495, 21.966], [10.708, 10.139, 19.124], [7.424, 10.505, 21.313], [8.924, 5.299, 20.929], [3.081, 6.975, 21.088], [8.73, 10.499, 23.036], [0.509, 7.0, 21.969], [0.508, 10.499, 21.978], [6.534, 8.755, 21.937], [1.221, 5.248, 23.742], [4.369, 5.307, 20.981], [4.441, 1.779, 21.008], [6.197, 10.569, 18.075], [9.168, 5.262, 18.855], [5.273, 0.396, 13.806], [9.711, 1.518, 16.921], [9.946, 8.753, 22.678], [9.288, 8.632, 18.824], [3.589, 5.255, 22.854], [6.6, 10.594, 16.071], [1.771, 10.726, 16.882], [2.897, 8.748, 19.302], [6.979, 4.962, 18.47], [3.042, 5.308, 19.131], [8.031, 8.995, 15.68], [3.098, 10.567, 21.034], [1.221, 1.753, 23.752], [0.274, 3.705, 15.911], [8.918, 6.612, 17.236], [0.289, 5.489, 15.287], [6.627, 5.68, 15.999], [2.26, 3.5, 22.903], [1.22, 8.747, 23.75], [1.075, 2.035, 19.165], [2.228, 10.697, 18.94], [6.755, 1.979, 17.744], [9.876, 9.054, 16.804], [3.22, 3.527, 21.115], [1.42, 7.292, 16.908], [3.41, 10.799, 16.215], [1.364, 7.824, 13.794], [4.792, 7.58, 17.191], [10.326, 6.973, 16.14], [8.984, 10.628, 15.029], [7.039, 1.185, 13.79], [7.347, 8.771, 17.647], [8.24, 9.854, 12.697], [6.018, 3.488, 18.326], [8.706, 6.603, 13.379], [8.03, 10.547, 19.243], [6.281, 8.109, 15.179], [10.617, 10.576, 16.023], [0.361, 2.462, 14.297], [8.601, 3.693, 15.892], [4.466, 3.302, 15.646], [4.224, 10.489, 17.743]]}, "run_times": ["melt and quench of 2 cells with the learned potential PET-MAD, 64 runs (162 atoms): 2,179 to 6,500 s each on 4 vCPUs (AMD EPYC, Intel Xeon).", "r²SCAN relaxation, 127 runs (162 atoms): 92 to 948 s each on 16 vCPUs (AMD EPYC, Intel Xeon).", "HSE06 single point, 4 runs (162 atoms): 328 to 1,134 s each on 16 vCPUs (AMD EPYC, Intel Xeon)."]}